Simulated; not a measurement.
{"formula": "CuSbTe", "space_group": "C2/m", "property": "electric field gradients and quadrupole couplings", "method": {"name": "r²SCAN+rVV10", "program": "dft", "known_error": "In our tests on 74 crystals, 83 quadrupole couplings of various elements lay typically 10% from the measured ones, and within 25% four times in five, though small ones can be far off."}, "notes": ["The gradients are for atoms at rest. Vzz is the tensor's principal value of largest size. A coupling is the size of eQVzz/h, for the isotope's tabulated quadrupole moment Q (Stone, IAEA, INDC(NDS)-0833, 2021).", "Spin–orbit coupling is left out, which can move the gradients at and beside Sb and Te. In our tests it moved some heavy elements' by next to nothing, and Bi's in Bi₂Se₃ by over half.", "The remaining notes are on the crystal's structure and ground state.", "r²SCAN+rVV10 puts Cu's and Ag's filled d levels too high, so such a compound's gap is typically 0.6 to 1.1 eV too narrow, and can close."], "caution": "Some of these results are doubtful; see the notes after them.", "values": {"sites": {"Cu": {"Vzz_1e21_V_per_m2": 6.79, "asymmetry": 0.48, "Vzz_axis": "at 77° to its shortest bond (to Cu)", "isotope": "63Cu", "quadrupole_coupling_size_MHz": 36.1, "highest_NQR_line_MHz": 18.8}, "Sb": {"Vzz_1e21_V_per_m2": -19.4, "asymmetry": 0.97, "isotope": "121Sb", "quadrupole_coupling_size_MHz": 255, "highest_NQR_line_MHz": 67.7}, "Te": {"Vzz_1e21_V_per_m2": 39.8, "asymmetry": 0.33}}}, "structure": {"cell": {"a": 11.599, "b": 4.25, "c": 6.975, "beta": 103.2}, "sites": [["Cu", "4i", 0.1875, 0, 0.4771], ["Sb", "4i", 0.2027, 0, 0.8648], ["Te", "4i", 0.4083, 0, 0.7013]], "relaxed_in": "r²SCAN+rVV10", "starting_structure": "a calculated one from the Alexandria database"}, "ground_state": {"method": "r²SCAN+rVV10", "program": "dft", "energy_above_hull_meV_per_atom": 100, "magnetic_order": "none"}, "notes_on_the_results": {"notes": ["By Löwdin's projections, Cu's d orbitals hold 9.81 electrons, and dxy + dx²−y² − (dxz + dyz)/2 − dz² is 0.00, with z along the axis of Vzz. These counts move charge from anions to cations, so they compare only between sites with like neighbours, and to about 0.03 electron. A positive imbalance makes Vzz more positive, but uneven p orbitals, which aren't counted, often outweigh it.", "At Sb and Te, a coarser mesh of k-points may change the gradient by up to a quarter, or by 0.04 × 10²¹ V/m² where it is small.", "Where the asymmetry is near 1, Vzz's sign and axis say little.", "The remaining notes are on the crystal's structure and ground state.", "The crystal's relaxation moved far from the starting structure.", "The crystal's relaxation began in space group P-1 with 6 atoms in the primitive cell, and ended within 0.03 Å of the higher symmetry of space group C2/m.", "Another structure of this formula, one built by analogy with a form of CuAsTe, in space group Pnma, lies 79 meV per atom below the crystal."]}, "run_times": {"this_property": ["r²SCAN+rVV10 single point with electric field gradients, 2 runs (6 atoms): 26 s (1,152 k-points) and 50 s (2,470 k-points) on 16 vCPUs (AMD EPYC).", "r²SCAN+rVV10 single point (6 atoms, 546 k-points): 23 s on 16 vCPUs (AMD EPYC).", "Together these used 26 vCPU-minutes."]}}